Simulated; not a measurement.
{"formula": "HfCoRuAl", "space_group": "F-43m", "property": "relaxed structure and formation energy", "method": {"name": "r²SCAN", "program": "dft", "known_error": "On alloys and other crystals with few anions or none in our tests, it missed measured formation enthalpies by 0.05 eV per atom and volumes by 1.5% on average. Its competing phases and elements may have used any of our builds. Put on one zero, their energies agreed within 0.13 meV per atom in nine of ten, but about one magnetic run in fifty ended in another state."}, "notes": ["A learned potential took the relaxation's first steps, and DFT finished it. No distortion of lower symmetry was looked for, except any that an order of spins or orbitals brings, so the crystal may be unstable against one.", "The values with spin–orbit coupling rest on a further run, with no atom moved. All the others leave it out.", "The hull is built from a list of measured and predicted phases of these elements, in the same method. Most of those were relaxed by a learned potential and then loosely by DFT, which in a few left the potential's cell as it was.", "In our tests the cohesive energies of 22 transition metals missed by 0.4 eV per atom on average, and a compound carries its elements' errors in proportion.", "Our list of phases has no other structure of this formula, so none was compared.", "r²SCAN puts the magnetic metals Cr, Fe and Co too low in energy beside many of their compounds, so one that has been made can seem unstable, most of all where that element is among its competing phases. In our tests, the formation energies of CoSb, Co₂P, Zr₂Co, HfCo₂, FeGe, FeSi and Cr₃Si lay about 0.1 to 0.2 eV per atom above measured ones, but those of Pt's alloys with Cr or Fe (CrPt₃, FePt, FePt₃ and Fe₃Pt) lay about as far below."], "caution": "Some of these results are doubtful; see the notes after them.", "values": {"formation_energy_eV_per_atom": -0.677, "energy_above_hull_meV_per_atom": 25, "cohesive_energy_eV_per_atom": 5.92, "band_gap_eV": 0.0, "states_at_fermi_level_per_eV_per_atom": 0.02, "unenhanced_sommerfeld_coefficient_mJ_per_K2_per_mol_of_atoms": 0.05, "density_g_per_cm3": 10.63, "volume_Å3_per_atom": 14.27, "magnetic_order": "none", "formation_energy_with_spin_orbit_eV_per_atom": -0.682, "band_gap_with_spin_orbit_eV": 0.0, "states_at_fermi_level_with_spin_orbit_per_eV_per_atom": 0.02, "dimensions_of_bonding": 3, "is_polar": false, "nearest_neighbours_Å": {"Co–Al": 2.65, "Hf–Co": 2.65, "Hf–Ru": 2.65}, "neighbours": {"Hf": "4 Co at 2.65 Å, 4 Ru at 2.65 Å and 6 Al at 3.06 Å", "Co": "4 Al at 2.65 Å, 4 Hf at 2.65 Å and 6 Ru at 3.06 Å", "Ru": "4 Hf at 2.65 Å, 4 Al at 2.65 Å and 6 Co at 3.06 Å", "Al": "4 Co at 2.65 Å, 4 Ru at 2.65 Å and 6 Hf at 3.06 Å"}, "lowest_mixture_of_other_formulas": [{"formula": "Hf5Ru6Al", "space_group": "Immm", "share_of_atoms": 0.5, "formation_energy_eV_per_atom": -0.861, "structure_is_from": "Alexandria"}, {"formula": "CoAl", "space_group": "Pm-3m", "share_of_atoms": 0.333, "formation_energy_eV_per_atom": -0.537, "structure_is_from": "the Materials Project"}, {"formula": "Co2HfAl", "space_group": "Fm-3m", "share_of_atoms": 0.167, "formation_energy_eV_per_atom": -0.554, "structure_is_from": "the Materials Project"}], "energy_above_that_mixture_meV_per_atom": 25}, "structure": {"cell": {"a": 6.113}, "sites": [["Hf", "4a", 0, 0, 0], ["Co", "4c", 0.25, 0.25, 0.25], ["Ru", "4d", 0.75, 0.75, 0.75], ["Al", "4b", 0.5, 0.5, 0.5]], "relaxed_in": "r²SCAN", "before_relaxation": {"source": "a calculated one from the Open Quantum Materials Database", "space_group": "F-43m", "cell": {"a": 6.143}, "sites": [["Hf", "4a", 0, 0, 0], ["Co", "4c", 0.25, 0.25, 0.25], ["Ru", "4d", 0.75, 0.75, 0.75], ["Al", "4b", 0.5, 0.5, 0.5]]}}, "notes_on_the_results": {"notes": ["The states at the Fermi level are averaged over about 0.1 eV. Its bands overlap so little that this average may be what gives it most of them, so they and the Sommerfeld coefficient are only rough.", "The formation energy is relative to hcp Hf, ferromagnetic fcc Co (lower in r²SCAN than its usual form), hcp Ru and fcc Al.", "No lower state came from starting with parallel spins. The first, coarse run had moments, which died in the relaxation.", "Any gap is under 0.05 eV, as the valence and conduction bands touch or nearly do. They are at most 0.04 eV apart.", "With spin–orbit coupling any gap is at most 0.03 eV.", "Its bands, in r²SCAN, touch or overlap only slightly, and that functional can close a real gap."]}, "run_times": {"relaxation_and_ground_state": ["The learned potential PET-OMat, first guess at the structure, which DFT may not use (4 atoms): 9 s on 4 vCPUs (AMD EPYC).", "r²SCAN single point, 4 runs (4 atoms): from 5 s (8×8×8 k-mesh, light settings) to 8 s (8×8×8 k-mesh, spin-polarised, light settings) on 4 vCPUs (Intel Xeon), summing to 26 s.", "r²SCAN relaxation, 3 runs (4 atoms, 4 steps): from 13 s (9×9×9 k-mesh, spin-polarised) to 20 s (15×15×15 k-mesh) on 4 vCPUs (Intel Xeon), summing to 49 s.", "r²SCAN single point with band energies, 3 runs (4 atoms, 9×9×9 k-mesh): from 7 s (bands at 8 k-points) to 20 s (bands at 414 k-points) on 4 vCPUs (Intel Xeon), summing to 40 s.", "r²SCAN single point with density of states (4 atoms, 13×13×13 k-mesh): 17 s on 4 vCPUs (Intel Xeon).", "r²SCAN+SOC single point with density of states (4 atoms, 13×13×13 k-mesh): 9 s on 16 vCPUs (AMD EPYC).", "r²SCAN+SOC single point with band energies (4 atoms, 13×13×13 k-mesh, bands at 10 k-points): 28 s on 4 vCPUs (Intel Xeon).", "Together these used 14 vCPU-minutes."]}}